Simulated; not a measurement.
{"formula": "Al2S3", "space_group": "I4_1/amd", "property": "point defect", "of": {"defect": "N on S's site", "site": ["S", "16h", 0, 0.0072, 0.7496]}, "method": {"name": "HSE06 supercell at one k-point, with the atoms held where r²SCAN left them after a search in PBEsol, and corrected for its size", "program": "VASP 6.6.1, with our DFT code for the band gap and the permittivities, and pydefect 0.10.1 for the correction", "known_error": "Only two deep acceptors' levels were checked, which were 0.06 and 0.13 eV deeper than measured; it binds localised holes less deeply than our study in r²SCAN, by up to 2 eV in the widest gaps."}, "notes": ["Charges from +1 to −1 were calculated, in a supercell of 80 atoms whose images lie 10.0 Å apart. There, at one mean-value k-point, away from Γ, VASP relaxed twelve defect structures with PBEsol, and then, with r²SCAN, the best at each charge that the defect held. A relaxation stops, often at its first step in the second functional, once it is predicted to gain under 4 meV more in the first or 8 meV in the second, and that gain is counted. One that runs out of steps may have up to 50 meV left. The size correction (after Kumagai and Oba) uses a static permittivity of 10.2 to 10.7 by axis. Of three sites it is on the one that is lowest at a charge of −1, by 0.47 and 1.13 eV in PBEsol. Its other charges were started only there, and on another site its levels may differ.", "Only the nearest neighbours are listed, so longer bonds may be left out.", "The remaining notes are on the crystal's structure and ground state.", "The gap in r²SCAN is typically 20 to 30% too narrow, by our tests."], "caution": "Some of these results are doubtful; see the notes after them.", "values": {"host_band_gap_eV": 2.59, "stable_charges": [0, -1], "further_charges_may_be_stable": true, "transition_levels": [{"charges": "0/-1", "above_valence_band_eV": null, "below_conduction_band_eV": null}]}, "structure": {"origin_choice": 2, "cell": {"a": 7.049, "c": 29.966}, "sites": [["Al", "8c", 0, 0, 0], ["Al", "8e", 0, 0.25, 0.2047], ["Al", "16h", 0, 0.0204, 0.6683], ["S", "16h", 0, 0.0072, 0.7496], ["S", "16h", 0, 0.013, 0.078], ["S", "16h", 0, 0.0192, 0.4131]], "relaxed_in": "r²SCAN", "starting_structure": "a calculated one from the Materials Project"}, "ground_state": {"method": "r²SCAN", "program": "our DFT code", "energy_above_hull_meV_per_atom": 0, "magnetic_order": "none"}, "notes_on_the_results": {"notes": ["VASP then ran HSE06 on two of the defect's structures and on the perfect cell, with the atoms held. Those are the states that were stable in r²SCAN or might become so, and the hybrid hasn't tested any other charge. The valence-band top is the perfect cell's highest level, moved by r²SCAN's step from its k-point to the true top, and the gap of 2.6 eV is HSE06's by our DFT code.", "As the Fermi level rises through the gap, the defect's charge goes from 0 to −1. (0/−1) isn't settled: at a charge of 0, the study in r²SCAN, with self-interaction taken out, traps its hole, and the hybrid binds it less than that study does, and by under 0.6 eV if at all, on a structure from that study. It isn't known whether the defect can turn positive.", "Counting from the valence-band top, the study from r²SCAN's energies, in the same gap, has (0/−1) at 0.74 eV. That study's energy at a charge of 0 isn't plain r²SCAN's, whose self-interaction tends to spread a carrier. The trapped hole's energy is taken from its orbital, as calculated in the same structure without that carrier.", "At a charge of −1, it has 4 Al at 1.88 to 1.99 Å, where S had 4 Al at 2.27 to 2.46 Å.", "With self-interaction taken out, the study in r²SCAN traps a hole 0.74 eV from the valence-band top, at a charge of 0. Methods can differ by half an eV or more on such a carrier, even on one structure.", "These further numbers aren't settled. A state at a charge of 0 isn't counted, since a carrier is bound less than in r²SCAN with its self-interaction taken out. If it is counted, then by HSE06's own states, at 0 and −1, (0/−1) lies 0.41 eV above the valence-band top.", "No starting structure put a second hole into the first one's distortion, so a state with two may lie lower than any here, which would deepen its level or add one.", "HSE06 often makes so wide a gap too narrow, by a few tenths of an eV or, in the widest, by over 2 eV, so levels may lie further from one edge or both than is given, and one just inside the true gap may be missed."]}, "run_times": {"this_property": ["Our DFT code, r²SCAN single point (40 atoms, 25 k-points): 17 s on 4 vCPUs (AMD EPYC).", "Our DFT code, HSE06 single point with band energies (40 atoms, 25 k-points, bands at 1 k-point): 2.5 min on 32 vCPUs (AMD EPYC).", "Our DFT code, r²SCAN single point with band energies (40 atoms, 25 k-points, bands at 4 k-points): 9 s on 16 vCPUs (AMD EPYC).", "Our DFT code, r²SCAN DFPT Γ-point phonons, permittivity and Born charges with their ground state (40 atoms, 25 k-points, further k-points of its own for the field's response): 2.0 min on 16 vCPUs (AMD EPYC).", "pydefect, finite-size charge corrections, 21 runs: 2 to 7 s each on 4 vCPUs, summing to 62 s.", "Its runs, timed or not, include those on the perfect crystal, and the semilocal search for the defect's structures."]}}